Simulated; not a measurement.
{"formula": "Co2C", "space_group": "Pnnm", "property": "phonon spectrum", "method": {"name": "harmonic phonons by finite displacements in r²SCAN", "program": "The DFT code for the forces and phonopy 4.13 for the interpolation, with our own scripts for the force constants and sums", "known_error": "In our tests on crystals that r²SCAN makes magnetic metals, the highest optical frequency at Γ, without any longitudinal shift, was typically 4% from the measured one and at worst 19% (12 crystals), but it gave a stable ferromagnet (hcp Co) a large imaginary mode in two programs."}, "notes": ["The force constants are from frozen waves at 15 distinct wavevectors, on a superlattice that is at least 10 Å across.", "The electrons are smeared by 0.15 eV, which weakens any anomaly that comes from the Fermi surface.", "The sums over the modes are given whether or not the crystal survives to each temperature, and leave out anharmonicity, thermal expansion, the electrons' part and the spins' part.", "The k-points can move a metal's low modes far: in our tests a denser mesh raised one by half in one metal, and made a large imaginary one real in another.", "The spectrum is that of this magnetic state, and weak moments that the real metal lacks could hide an instability.", "An instability that the Fermi surface causes between the calculated wavevectors could be missed, as could a weak one to a uniform strain.", "The Debye temperature is that of a Debye spectrum with the same mean frequency, and can lie far from the usual one, which rests on the sound waves.", "The dispersion's lines are in the reciprocal axes of the conventional cell, and run from Γ up to the wave that doubles the primitive cell. A point with * is interpolated, which is least sure for the lowest branches, and can make a real mode imaginary.", "Wavevectors q are in the reciprocal axes of the conventional cell.", "The remaining notes are on the crystal's structure and ground state.", "r²SCAN puts the magnetic metals Cr, Fe and Co too low in energy beside many of their compounds, so one that has been made can seem unstable, most of all where that element is among its competing phases.", "r²SCAN can give a metal moments that are too large, or that the real one lacks, and can choose the wrong order."], "structure": {"cell": {"a": 4.293, "b": 4.41, "c": 2.855}, "sites": [["Co", "4g", 0.2591, 0.3469, 0], ["C", "2a", 0, 0, 0]], "relaxed_in": "r²SCAN", "starting_structure": "a measured one from the Crystallography Open Database"}, "values": {"has_imaginary_modes": false, "highest_frequency_cm-1": 756, "optical_frequencies_at_gamma_cm-1": [138, 206, 207, 215, 226, 227, 248, 301, 395, 456, 557, 635, 657, 661, 688], "frequencies_at_zone_boundary_cm-1": {"q = (1/2, 0, 0)": [119, 119, 134, 134, 200, 200, 220, 220, 247, 247, 311, 311, 554, 554, 640, 640, 672, 672], "q = (1/2, 1/2, 1/2)": [123, 123, 170, 170, 220, 220, 223, 223, 249, 249, 347, 347, 540, 540, 618, 618, 756, 756], "q = (0, 1/2, 0)": [131, 131, 142, 142, 182, 182, 224, 224, 242, 242, 318, 318, 509, 509, 644, 644, 672, 672], "q = (1/2, 1/2, 0)": [141, 141, 157, 157, 174, 174, 205, 205, 236, 236, 342, 342, 532, 532, 634, 634, 671, 671], "q = (0, 1/2, 1/2)": [147, 147, 150, 150, 217, 217, 232, 232, 274, 274, 321, 321, 542, 542, 615, 615, 753, 753], "q = (1/2, 0, 1/2)": [148, 148, 175, 175, 194, 194, 250, 250, 271, 271, 304, 304, 539, 539, 616, 616, 733, 733], "q = (0, 0, 1/2)": [176, 176, 181, 181, 190, 190, 208, 208, 269, 269, 331, 331, 538, 538, 605, 605, 733, 733]}, "dispersion_cm-1": {"(ζ, 0, 0)": {"ζ = 0": [0, 0, 0, 138, 206, 207, 215, 226, 227, 248, 301, 395, 456, 557, 635, 657, 661, 688], "ζ = 1/8*": [36, 40, 66, 136, 198, 207, 220, 225, 231, 248, 297, 389, 469, 558, 635, 658, 659, 687], "ζ = 1/4": [72, 75, 123, 134, 181, 209, 221, 227, 239, 248, 290, 370, 501, 561, 635, 653, 661, 684], "ζ = 3/8*": [101, 104, 127, 159, 172, 212, 215, 228, 244, 248, 291, 342, 533, 561, 637, 646, 666, 678], "ζ = 1/2": [119, 119, 134, 134, 200, 200, 220, 220, 247, 247, 311, 311, 554, 554, 640, 640, 672, 672]}, "(0, ζ, 0)": {"ζ = 0": [0, 0, 0, 138, 206, 207, 215, 226, 227, 248, 301, 395, 456, 557, 635, 657, 661, 688], "ζ = 1/8*": [38, 39, 59, 143, 202, 205, 214, 227, 227, 249, 298, 390, 459, 554, 635, 658, 659, 687], "ζ = 1/4*": [73, 77, 113, 152, 188, 204, 209, 229, 231, 249, 294, 374, 470, 545, 636, 655, 661, 683], "ζ = 3/8*": [104, 112, 146, 158, 168, 199, 212, 229, 236, 247, 298, 348, 488, 529, 639, 650, 666, 678], "ζ = 1/2": [131, 131, 142, 142, 182, 182, 224, 224, 242, 242, 318, 318, 509, 509, 644, 644, 672, 672]}, "(0, 0, ζ)": {"ζ = 0": [0, 0, 0, 138, 206, 207, 215, 226, 227, 248, 301, 395, 456, 557, 635, 657, 661, 688], "ζ = 1/8*": [51, 64, 103, 145, 193, 207, 216, 225, 230, 247, 301, 390, 466, 554, 631, 654, 670, 696], "ζ = 1/4*": [99, 121, 153, 179, 194, 197, 218, 226, 235, 240, 303, 377, 491, 549, 621, 636, 698, 714], "ζ = 3/8*": [141, 163, 172, 180, 187, 206, 210, 227, 255, 256, 308, 358, 519, 546, 609, 615, 722, 729], "ζ = 1/2": [176, 176, 181, 181, 190, 190, 208, 208, 269, 269, 331, 331, 538, 538, 605, 605, 733, 733]}}, "density_of_states": {"bin_width_cm-1": 40, "percent_of_modes": [0, 1, 2, 13, 12, 18, 9, 4, 6, 1, 0, 0, 2, 9, 0, 9, 4, 5, 4]}, "mean_frequency_cm-1": 351, "mean_frequency_by_element_cm-1": {"Co": 232, "C": 588}, "debye_temperature_of_the_mean_frequency_K": 672, "widest_gap_cm-1": 61, "branch_groups": [{"branches": 12, "range_cm-1": [0, 395], "kinetic_energy_percent": {"Co": 96}}, {"branches": 2, "range_cm-1": [456, 562], "kinetic_energy_percent": {"C": 87, "Co": 13}}, {"branches": 4, "range_cm-1": [605, 756], "kinetic_energy_percent": {"C": 93}}], "zero_point_energy_meV_per_atom": 65.2, "vibrational_free_energy_meV_per_atom": {"50 K": 65, "100 K": 64, "200 K": 55, "298 K": 39, "600 K": -48, "1000 K": -218}, "vibrational_entropy_J_per_K_mol_atoms": {"50 K": 0.7, "100 K": 4.2, "200 K": 12.5, "298 K": 19.5, "600 K": 34.6, "1000 K": 46.7}, "isochoric_heat_capacity_J_per_K_mol_atoms": {"50 K": 2.3, "100 K": 8.4, "200 K": 15.6, "298 K": 19.3, "600 K": 23.2, "1000 K": 24.3}, "isochoric_specific_heat_at_298_K_J_per_g_K": 0.445, "mean_on_site_force_constant_N_per_m": {"Co": 223, "C": 259}, "rms_displacement_along_one_axis_at_298_K_Å": {"Co": 0.063, "C": 0.068}, "rms_displacement_along_one_axis_at_0_K_Å": {"Co": 0.038, "C": 0.053}, "rms_displacement_by_axis_at_298_K_Å": {"Co": {"a": 0.063, "b": 0.064, "c": 0.061}, "C": {"a": 0.072, "b": 0.071, "c": 0.06}}}, "measured": ["Measured: standard entropy 17.8 cal/(mol K) (orthorhombic, 298 K)."], "ground_state": {"method": "r²SCAN", "program": "dft", "energy_above_hull_meV_per_atom": 251, "magnetic_order": "antiferromagnetic"}, "notes_on_the_results": {"notes": ["The zone's boundary is listed only where a wave doubles the cell. The softest mode there has 98% of its kinetic energy on Co, and moves the atoms mostly along b. Co moves furthest.", "The forces are those of its calculated antiferromagnetic order at 0 K."]}, "run_times": {"this_property": ["r²SCAN single point (6 atoms, 1,536 k-points, spin-polarised): 55 s on 4 vCPUs (AMD EPYC).", "r²SCAN single point, 61 runs (spin-polarised): from 25 s (6 atoms, 1,536 k-points) to 5.2 min (24 atoms, 384 k-points) on 16 vCPUs (AMD EPYC), summing to 2.0 h.", "phonopy, phonon spectrum and thermal properties from given force constants (6 atoms): 1 s on 4 vCPUs (AMD EPYC).", "phonopy, phonon density of states from given force constants (6 atoms): 2 s on 4 vCPUs (AMD EPYC).", "phonopy, phonon dispersion from given force constants (6 atoms): 1 s on 4 vCPUs (AMD EPYC).", "Together these used 33 vCPU-hours."]}}